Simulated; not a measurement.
{"formula": "Ti3Co2Al3", "space_group": "P-62m", "property": "relaxed structure and formation energy", "method": {"name": "r²SCAN", "program": "dft", "known_error": "On magnetic metals in our tests, it missed measured formation enthalpies by 0.08 eV per atom and volumes by 2% on average. Its competing phases and elements may have used any of our builds. Put on one zero, their energies agreed within 0.13 meV per atom in nine of ten, but about one magnetic run in fifty ended in another state."}, "notes": ["A learned potential took the relaxation's first steps, and DFT finished it. No distortion of lower symmetry was looked for, except any that an order of spins or orbitals brings, so the crystal may be unstable against one.", "The hull is built from a list of measured and predicted phases of these elements, in the same method. Most of those were relaxed by a learned potential and then loosely by DFT, which in a few left the potential's cell as it was.", "In our tests the cohesive energies of 22 transition metals missed by 0.4 eV per atom on average, and a compound carries its elements' errors in proportion.", "The states at the Fermi level are averaged over about 0.1 eV.", "The formation energy is relative to ω-Ti (lower in r²SCAN than its usual form), ferromagnetic fcc Co (lower in r²SCAN than its usual form) and fcc Al.", "Our list of phases has no other structure of this formula, so none was compared.", "r²SCAN puts the magnetic metals Cr, Fe and Co too low in energy beside many of their compounds, so one that has been made can seem unstable, most of all where that element is among its competing phases. In our tests, the formation energies of CoSb, Co₂P, Zr₂Co, HfCo₂, FeGe, FeSi and Cr₃Si lay about 0.1 to 0.2 eV per atom above measured ones, but those of Pt's alloys with Cr or Fe (CrPt₃, FePt, FePt₃ and Fe₃Pt) lay about as far below.", "r²SCAN can give a metal moments that are too large, or that the real one lacks, and can choose the wrong order."], "values": {"formation_energy_eV_per_atom": -0.448, "energy_above_hull_meV_per_atom": 77, "cohesive_energy_eV_per_atom": 4.73, "band_gap_eV": 0.0, "states_at_fermi_level_per_eV_per_atom": 0.41, "unenhanced_sommerfeld_coefficient_mJ_per_K2_per_mol_of_atoms": 0.96, "density_g_per_cm3": 4.86, "volume_Å3_per_atom": 14.62, "magnetic_order": "antiferromagnetic", "kind_of_order_is_decided_in_this_method": true, "net_moment_μB_per_formula_unit": 0.0, "dimensions_of_bonding": 3, "is_polar": false, "nearest_neighbours_Å": {"Ti–Co": 2.5, "Co–Al": 2.65}, "neighbours": {"Ti": "4 Co at 2.50 Å, 6 Al (2 at 2.76 and 4 at 2.88 Å) and 2 Ti at 2.97 Å", "Co": "6 Ti at 2.50 Å, 3 Al at 2.65 Å and 2 Co at 2.97 Å", "Al": "2 Co at 2.65 Å, 4 Al (2 at 2.73 and 2 at 2.97 Å) and 6 Ti (2 at 2.76 and 4 at 2.88 Å)"}, "lowest_mixture_of_other_formulas": [{"formula": "TiAl", "space_group": "P4/mmm", "share_of_atoms": 0.5, "formation_energy_eV_per_atom": -0.444, "structure_is_from": "the Materials Project"}, {"formula": "Co2TiAl", "space_group": "Fm-3m", "share_of_atoms": 0.5, "formation_energy_eV_per_atom": -0.604, "structure_is_from": "the Materials Project"}], "energy_above_that_mixture_meV_per_atom": 77}, "structure": {"cell": {"a": 6.743, "c": 2.97}, "sites": [["Ti", "3f", 0.4215, 0, 0], ["Co", "2d", "1/3", "2/3", 0.5], ["Al", "3g", 0.7659, 0, 0.5]], "relaxed_in": "r²SCAN", "before_relaxation": {"source": "a calculated one from the Alexandria database", "space_group": "P-62m", "cell": {"a": 6.743, "c": 2.992}, "sites": [["Ti", "3f", 0.4215, 0, 0], ["Co", "2d", "1/3", "2/3", 0.5], ["Al", "3g", 0.7655, 0, 0.5]]}}, "run_times": {"relaxation_and_ground_state": ["The learned potential PET-OMat, first guess at the structure, which DFT may not use (8 atoms): 9 s on 4 vCPUs (AMD EPYC).", "r²SCAN single point, 6 runs (8 atoms): from 8 s (324 k-points, light settings) to 69 s (1,088 k-points, spin-polarised) on 4 vCPUs (Intel Xeon), summing to 2.5 min.", "r²SCAN single point, 4 runs (spin-polarised): from 19 s (8 atoms, 1,088 k-points) to 71 s (32 atoms, 81 k-points, light settings) on 16 vCPUs (Intel Xeon), summing to 2.5 min.", "r²SCAN relaxation, 3 runs (8 atoms, spin-polarised): from 16 s (468 k-points, 6 steps) to 24 s (468 k-points, 5 steps) on 16 vCPUs (Intel Xeon), summing to 62 s.", "r²SCAN single point, 2 runs (16 atoms, 162 k-points, spin-polarised, light settings): 52 to 65 s each on 4 vCPUs (Intel Xeon).", "r²SCAN single point, 3 runs (spin-polarised, light settings): from 42 s (16 atoms, 216 k-points) to 49 s (32 atoms, 81 k-points) on 16 vCPUs (Intel Xeon), summing to 2.3 min.", "r²SCAN single point with band energies (8 atoms, 1,088 k-points, bands at 228 k-points, spin-polarised): 35 s on 16 vCPUs (Intel Xeon).", "Together these used 2.0 vCPU-hours."]}}